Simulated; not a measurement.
{"formula": "Gd(OH)2Br", "space_group": "P2_1/m", "property": "electric field gradients and quadrupole couplings", "method": {"name": "r²SCAN+rVV10", "program": "dft", "known_error": "In our tests on 74 crystals, none a known magnet or with a U, 83 quadrupole couplings lay typically 10% from the measured ones, but small ones can be far off, and in four salts with nearly degenerate d orbitals Fe's Mössbauer splittings were mostly 1.6 to 3 times too large."}, "notes": ["The gradients are for atoms at rest. Vzz is the tensor's principal value of largest size. A coupling is the size of eQVzz/h, for the isotope's tabulated quadrupole moment Q (Stone, IAEA, INDC(NDS)-0833, 2021). A site's number counts its element's sites in the structure's order.", "Spin–orbit coupling is left out, which can move the gradients at and beside Gd. In our tests it moved some heavy elements' by next to nothing, and Bi's in Bi₂Se₃ by over half.", "The gradient at Gd is less sure than the known error says: in our tests on three metals, Gd's was 0.4 to 1.6 times the measured one.", "The gradients are those of the magnetic state, whose order, uneven filling of the orbitals or slight distortion can give a site a gradient or an asymmetry that the structure's symmetry forbids. Where it makes a site's atoms differ, the largest is given. An NQR line leaves out the hyperfine field of that order, which would split it.", "Our tests had no ²H. Where water or a CH₃, NH₃ or NH₄ group turns, a measured coupling is an average, and can be far smaller.", "The remaining notes are on the crystal's structure and ground state.", "The gap in r²SCAN+rVV10 is typically 20 to 30% too narrow, by our tests.", "r²SCAN+rVV10 can choose the wrong magnetic order, or give one to a crystal that really has none."], "caution": "The crystal's structure or ground state is in some doubt; see the notes after the results.", "structure": {"cell": {"a": 6.173, "b": 3.788, "c": 6.941, "beta": 110.57}, "sites": [["Gd", "2e", 0.2001, 0.25, 0.3816], ["O", "2e", 0.0627, 0.25, 0.6576], ["O", "2e", 0.6039, 0.25, 0.4218], ["H", "2e", 0.1776, 0.25, 0.7951], ["H", "2e", 0.6162, 0.25, 0.2866], ["Br", "2e", 0.7314, 0.25, 0.9375]], "relaxed_in": "r²SCAN+rVV10", "starting_structure": "a calculated one, made by putting other elements into a structure from the Materials Project or the Crystallography Open Database and relaxing it with the learned potential PET-OMat"}, "values": {"sites": {"Gd": {"Vzz_1e21_V_per_m2": 15.8, "asymmetry": 0.11, "isotope": "155Gd", "quadrupole_coupling_size_MHz": 486, "highest_NQR_line_MHz": 244}, "O1": {"Vzz_1e21_V_per_m2": 11.1, "asymmetry": 0.04, "isotope": "17O", "quadrupole_coupling_size_MHz": 6.85, "highest_NQR_line_MHz": 2.05}, "O2": {"Vzz_1e21_V_per_m2": 11.9, "asymmetry": 0.0, "isotope": "17O", "quadrupole_coupling_size_MHz": 7.36, "highest_NQR_line_MHz": 2.21}, "H1": {"Vzz_1e21_V_per_m2": 4.14, "asymmetry": 0.0, "isotope": "2H", "quadrupole_coupling_size_MHz": 0.286, "highest_NQR_line_MHz": 0.215}, "H2": {"Vzz_1e21_V_per_m2": 4.22, "asymmetry": 0.01, "isotope": "2H", "quadrupole_coupling_size_MHz": 0.292, "highest_NQR_line_MHz": 0.219}, "Br": {"Vzz_1e21_V_per_m2": 8.47, "asymmetry": 0.78, "Vzz_axis": "at 49° to the line to its nearest atom, an H", "isotope": "79Br", "quadrupole_coupling_size_MHz": 63.2, "highest_NQR_line_MHz": 34.7}}}, "ground_state": {"method": "r²SCAN+rVV10", "program": "dft", "energy_above_hull_meV_per_atom": 0, "magnetic_order": "antiferromagnetic"}, "notes_on_the_results": {"notes": ["By Löwdin's projections, Br's p orbital along the axis of Vzz holds 1.78 electrons, and the two across it 1.85 each on average. These counts move charge from anions to cations, so they compare only between sites with like neighbours, and to about 0.03 electron. In our tests an imbalance of under 0.2 electron followed the gradient poorly.", "The remaining notes are on the crystal's structure and ground state.", "The crystal's strongest bonds, judged by their lengths, formed layers before its relaxation, and now form a three-dimensional network."]}, "run_times": {"this_property": ["r²SCAN+rVV10 single point with electric field gradients (24 atoms, 135 k-points, spin-polarised): 77 s on 16 vCPUs (AMD EPYC).", "r²SCAN+rVV10 single point (24 atoms, 135 k-points, spin-polarised): 82 s on 16 vCPUs (AMD EPYC).", "Together these used 42 vCPU-minutes."]}}